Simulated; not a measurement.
{"reaction": "[VOF₃(H₂O)₂] + H⁺ + e⁻ ⇌ [VF₃(OH)(H₂O)₂]", "what": "Reduction of V(V) with 3 × fluoride, at a net charge of 0, to V(IV), with a proton for each electron", "ligand": {"name": "fluoride", "as_a_neutral_molecule": "HF", "SMILES_without_its_movable_protons,_and_with_its_donors_numbered": "[F-:1]"}, "about": "An equilibrium in water at 25 °C and infinite dilution, of the sort that decides what wet etches, cleans and polishes dissolve and keep in solution. A complex here has one central atom, and is given in its lowest form found, with whatever number of bound waters that has. Ions and ligands are crossed to fill series, so many of these species would really precipitate, polymerise or react further, or form too slowly to be seen, and none of that is considered.", "series": ["Reduction of M(V) with 3 × fluoride, at a net charge of 0, to M(IV), with a proton for each electron", "Reduction of V(V) with 3 × L, at a net charge of 0, to V(IV), with a proton for each electron", "Reduction of V(V) with n × fluoride, at a net charge of 0, to V(IV), with a proton for each electron", "Reduction of V(V) with 3 × fluoride, at a net charge of q, to V(IV), with a proton for each electron"], "method": {"solvent": "There are two models of the water, both inside a continuum. The fuller one gives each solute 12 explicit outer waters, beyond any that are bound to its centre. The other has no outer waters. The continuum has no hydrogen bonds, and hydrates small or highly charged ions too weakly, so without outer waters a reaction that neutralises charge is often too favourable by many powers of ten.", "structures": "The learned potential OrbMol-v2, with a cheap continuum and corrections from DFT, searched the number of bound waters, the donors, the protons' places, the shape and the conformation. The lowest forms were then relaxed in B3LYP-D4 by PySCF, in C-PCM water with SMD's radii, with def2-SVP on H to F, def2-TZVP on heavier atoms (less the main groups' f functions), and diffuse functions on N, chalcogens and halogens. They were ranked by their free energy in ωB97M-V, the main method, less 8 kJ/mol for each bound water, which is our estimate of its gain from outer waters. The lowest was given outer waters, as were any close second and any likely form with one or two more bound waters, which may last only among outer ones. The lowest of those was then taken, by that method and the potential's vibrations, or by DFT's own where those were in doubt. It's used in every method. The model with no outer waters uses the form from which that cluster was begun, which needn't be its own lowest. Except under its clusters, a species is described below as it is with no outer waters.", "outer_waters": "The learned potential searched about 250 arrangements of the outer waters on that form, and B3LYP-D4 relaxed the whole of the likeliest cluster in which the solute keeps its protons and ligands. Its vibrations are from one-sided differences of DFT's forces, less the potential's estimate of their anharmonic error. A solute X has the chemical potential of X(H₂O)₁₂, less that of (H₂O)₁₂ at a twelfth of the liquid's concentration. One minimum so stands for the liquid's many arrangements. Bound waters may come off as it relaxes, which leaves more than 12 outer ones, and those further ones are subtracted at water's own chemical potential. The solute's conformation isn't searched again among the waters, so it may keep an inner hydrogen bond that they would really open. A free ligand, or an ion with only water's ligands, usually has the mean of two or three independent searches. Any CCSD(T) value with outer waters is ωB97M-V's, plus what CCSD(T) changes in the reaction without them, in which each proton is for this counted as H₃O⁺ less H₂O. There is none if a species has another form among the waters.", "free_energies": "All methods share the terms for nuclear motion: a rigid rotor with B3LYP-D4's unscaled harmonic vibrations, from differences of its forces, with Grimme's free-rotor entropy for modes under about 100 cm⁻¹. Small imaginary wavenumbers, which waters' nearly free turns often give, count as real. The terms include the spin's multiplicity and the symmetry number, which for a complex and its clusters is that of its donors on the nearest ideal polyhedron, halved if it's chiral and its ligand isn't. A linear complex has the whole molecule's, if that is larger. Other forms, conformers and orbital degeneracy aren't counted. Solutes are at 1 mol/L, and water is the pure liquid.", "stand_ins": "So it searched again, with a closed-shell element standing in for the centre, for the outer waters of [VOF₃(H₂O)₂]. DFT relaxed both results with the real element, and the second was taken if it was clearly lower or a new form.", "energies": "Final energies are single points by PySCF, in the def2-TZVPD basis with density fitting, in SMD's continuum of water at 25 °C, with SMD18's radii for Br and I and at least 2 Å for each metal. Elements past Kr have def2's scalar-relativistic core potentials, and there is no other relativity, no spin–orbit coupling and no counterpoise correction. The second continuum is C-PCM, with 1.2 times the van der Waals radii (1.32 Å for H, and at least 2.4 Å for metals) and no surface tensions. The values in a vacuum are on the same structures. There most ions with two or more negative charges don't bind their last electrons, which only the basis holds in. Open shells are unrestricted. Several fillings of the centre's open shell were tried where its levels lie close.", "water": "With outer waters, a water molecule's chemical potential is the step from (H₂O)₁₂ to (H₂O)₁₃, by the means of about 16 searches of each. Without them, it's that of one molecule in the continuum, at 55.34 mol/L.", "electrons": "The electron is at the standard hydrogen electrode, with H₂ gas at 1 bar calculated in the same method.", "properties": "Charges, spins and Wiberg's bond orders are of ωB97M-V's orbitals in SMD, in intrinsic atomic orbitals that are built on the free atoms' Hartree–Fock orbitals. The frontier levels are that calculation's too, where the lowest empty one is often a diffuse state, and the dipole is about the centre of mass.", "tests": "Of 464 species that were searched again with twice the starts, 13 came out over 14 kJ/mol lower with outer waters, which is 2.5 powers of ten in a constant, and 13 as much higher. The largest fall was 25 kJ/mol. Of 925 searches of outer waters on ions that had several, 1 ended over 25 kJ/mol above their middle one, or the lower of two. Such a stray is left out, but wouldn't be noticed in a complex with a ligand, which nearly always has only one. In 189 reactions with no outer waters, ωB97M-V/def2-QZVPPD was 2.9 kJ/mol from the main method on average (4.2% of their free energies' mean size). In 189 reactions with no outer waters, ωB97M-V by Psi4 was 0.9 kJ/mol from the main method on average (1.3% of their free energies' mean size).", "runs": "The runs below include those on rival forms, whose warnings needn't apply to the forms that are used."}, "doubts": ["Some of these results are doubtful; see the notes after them."], "results": [{"model": "with 12 outer waters", "equation": "[VOF₃(H₂O)₂] + H⁺ + e⁻ ⇌ [VF₃(OH)(H₂O)₂]", "known_error": "Against 76 potentials that were measured, or follow from measured constants, ωB97M-V's values with 12 outer waters were 0.20 V off on average (34% of their mean size), with a mean error of +0.12. The other methods' average misses were: PBE0-D3(BJ) 0.19, r²SCAN-D4 0.31, CCSD(T) 0.08 (on 12). Between like-charged cases that differ only in the ion or the ligand, the 104 changes were off by 35% of their measured mean size, and 96% of the 83 of 0.2 V or more had the right sign. Within one oxidation state, the 46 changes were off by 14% of their measured mean size, and 100% of the 35 of 0.2 V or more had the right sign. The check of ωB97M-V, whose marks were 0.3 V, 50% and 85%, was passed. For the 4 with this case's charges, the mean error was +0.08. Too few have this ion or this ligand to give an error for those.", "scatter": "Independent searches of one solute's outer waters scatter by about 6 kJ/mol, which here is a standard deviation of about 0.08 in the value.", "standard potential against the hydrogen electrode, in V": {"ωB97M-V": 0.95, "PBE0-D3(BJ)": 0.79, "r²SCAN-D4": 0.25}, "agreement": "The 3 methods agree in sign, and span 0.70, or 74% of ωB97M-V's value. They share the structures and the model of the water, whose errors aren't in that spread."}, {"model": "with no outer waters", "equation": "[VOF₃(H₂O)₂] + H⁺ + e⁻ ⇌ [VF₃(OH)(H₂O)₂]", "known_error": "Against 76 potentials that were measured, or follow from measured constants, ωB97M-V's values with no outer waters were 0.47 V off on average (83% of their mean size), with a mean error of +0.43. The other methods' average misses were: PBE0-D3(BJ) 0.36, r²SCAN-D4 0.27, LC-ωPBE-D3(BJ) 0.44, CCSD(T) 0.29 (on 12). Between like-charged cases that differ only in the ion or the ligand, the 104 changes were off by 29% of their measured mean size, and 99% of the 83 of 0.2 V or more had the right sign. Within one oxidation state, the 46 changes were off by 18% of their measured mean size, and 100% of the 35 of 0.2 V or more had the right sign. The check of ωB97M-V, whose marks were 0.3 V, 50% and 85%, was missed. For the 4 with this case's charges, the mean error was +0.25. Too few have this ion or this ligand to give an error for those.", "standard potential against the hydrogen electrode, in V": {"ωB97M-V": 0.94, "PBE0-D3(BJ)": 0.84, "r²SCAN-D4": 0.29, "LC-ωPBE-D3(BJ)": 0.89}, "agreement": "The 4 methods agree in sign, and span 0.65, or 69% of ωB97M-V's value. They share the structures and the model of the water, whose errors aren't in that spread.", "in_another_continuum": {"ωB97M-V in C-PCM": 0.91}}], "change_per_unit_of_pH_V": -0.059, "free_energy's_parts_kJ_per_mol, with H₂ as the reductant": {"ωB97M-V energy in a vacuum": -87.2, "ωB97M-V SMD solvation": -27.8, "B3LYP-D4 nuclear motion, with spin and symmetry": 24.0, "total with no outer waters": -91.0, "ωB97M-V change to the model with outer waters": -0.4, "total with 12 outer waters": -91.4}, "species": [{"species": "[VOF₃(H₂O)₂]", "spin": "singlet", "coordination_number": 6, "shape": "distorted octahedral", "opposite_each_other": ["F and F", "F and H₂O", "H₂O and O"], "bonds_to_the_centre": [{"donor": "F", "B3LYP-D4_lengths_Å": [1.771, 1.792, 1.792], "ωB97M-V_bond_orders": [0.75, 0.7, 0.7]}, {"donor": "O", "B3LYP-D4_lengths_Å": [1.565], "ωB97M-V_bond_orders": [2.14]}, {"donor": "H₂O", "B3LYP-D4_lengths_Å": [2.13, 2.369], "ωB97M-V_bond_orders": [0.29, 0.14]}], "ωB97M-V_charges_e": {"V": 1.61, "F, on average": -0.5, "O": -0.37, "H₂O, on average": 0.14}, "most_positive_proton": {"on": "O", "ωB97M-V_charge_e": 0.443, "B3LYP-D4_bond_length_Å": 0.973}, "ωB97M-V_levels_eV": {"highest filled": -12.061, "lowest empty": -1.413}, "ωB97M-V_dipole_D": 10.45, "ωB97M-V_SMD_solvation_energy_kJ_per_mol": -100.3, "B3LYP-D4_zero_point_energy_kJ_per_mol": 156.2, "symmetry_number": 1, "searched": {"relaxations by the learned potential": 352, "constitutions ranked by DFT": 11, "forms that DFT began to relax": 9}, "other_forms": [{"form": "[VOF₃(H₂O)]", "spin": "singlet", "shape": "square pyramidal", "donors": {"F": 3, "H₂O": 1, "O": 1}, "free_energy_above_it_with_no_outer_waters_kJ_per_mol": {"ωB97M-V": 1.8, "PBE0-D3(BJ)": -3.0, "r²SCAN-D4": 4.8, "LC-ωPBE-D3(BJ)": -3.5}}], "B3LYP-D4_harmonic_wavenumbers_cm⁻¹": "91 114 134 151 158 193 217 236 259 287 317 327 339 374 498 516 586 622 641 702 1071 1580 1582 3728 3761 3801 3838", "B3LYP-D4_atoms_Å": "V 0.000 0.000 0.000; F 0.430 -1.739 -0.012; F -1.707 -0.246 -0.399; F -0.241 1.568 0.832; O 0.591 0.470 -1.370; O -0.701 -0.691 2.154; O 1.871 0.115 1.012; H -0.280 -1.501 2.485; H -0.573 -0.033 2.856; H 2.180 -0.730 1.383; H 1.904 0.759 1.740", "its_clusters_with_outer_waters": [{"hydrogen_bonds_given_to_the_outer_waters": 4, "hydrogen_bonds_taken_from_them": 4, "ωB97M-V_charge_on_them_e": 0.24, "B3LYP-D4_bonds_to_the_centre_Å": {"F": [1.795, 1.817, 1.824], "O": [1.568], "H₂O": [2.01, 2.306]}, "ωB97M-V_chemical_potential_less_that_with_no_outer_waters_kJ_per_mol": -1.8}], "the_first_cluster's_B3LYP-D4_atoms_Å": "V 0.000 0.000 0.000; F -0.777 -1.644 -0.144; F -1.358 0.724 -0.924; F 0.426 1.618 0.709; O 1.103 -0.127 -1.107; O -1.480 0.116 1.765; O 1.190 -0.819 1.398; H -1.879 -0.765 1.961; H -1.164 0.483 2.632; H 1.783 -1.582 1.073; H 0.833 -1.081 2.306; O -0.538 1.032 4.130; H -1.134 1.465 4.784; H 0.184 1.670 3.906; O 3.105 -1.523 4.580; H 3.252 -1.545 5.538; H 2.122 -1.557 4.446; O -1.473 -3.280 4.092; H -1.970 -3.053 3.270; H -1.199 -4.203 3.979; O -5.048 -1.278 1.098; H -5.740 -1.344 1.773; H -4.747 -0.335 1.125; O -3.934 1.242 1.111; H -3.020 0.950 1.341; H -4.216 1.793 1.857; O 2.753 -2.712 0.607; H 2.255 -3.504 0.354; H 3.297 -2.978 1.397; O 0.514 -1.437 3.853; H -0.173 -2.142 3.972; H 0.093 -0.586 4.127; O 1.487 2.586 3.143; H 2.231 1.936 3.127; H 1.105 2.495 2.251; O 4.241 -3.259 2.802; H 3.856 -2.692 3.516; H 4.151 -4.168 3.124; O 3.371 0.587 2.759; H 3.395 -0.063 3.494; H 2.744 0.183 2.129; O -2.661 -2.377 1.813; H -3.571 -2.073 1.559; H -2.170 -2.487 0.980; O -2.231 2.216 5.957; H -3.089 2.453 5.570; H -2.452 1.625 6.694"}, {"species": "[VF₃(OH)(H₂O)₂]", "spin": "doublet", "spins_tried": ["doublet"], "ωB97M-V_⟨S²⟩": 0.755, "coordination_number": 6, "shape": "distorted octahedral", "opposite_each_other": ["F and F", "F and H₂O", "H₂O and OH"], "bonds_to_the_centre": [{"donor": "F", "B3LYP-D4_lengths_Å": [1.787, 1.788, 1.806], "ωB97M-V_bond_orders": [0.73, 0.73, 0.71]}, {"donor": "OH", "B3LYP-D4_lengths_Å": [1.8], "ωB97M-V_bond_orders": [0.98]}, {"donor": "H₂O", "B3LYP-D4_lengths_Å": [2.154, 2.22], "ωB97M-V_bond_orders": [0.26, 0.21]}], "ωB97M-V_charges_e": {"V": 1.65, "F, on average": -0.53, "OH": -0.35, "H₂O, on average": 0.14}, "ωB97M-V_spin_on_the_centre": 0.99, "most_positive_proton": {"on": "O", "ωB97M-V_charge_e": 0.44, "B3LYP-D4_bond_length_Å": 0.972}, "ωB97M-V_levels_eV": {"highest filled": -10.514, "lowest empty": -1.017}, "ωB97M-V_dipole_D": 12.41, "ωB97M-V_SMD_solvation_energy_kJ_per_mol": -128.1, "B3LYP-D4_zero_point_energy_kJ_per_mol": 181.6, "symmetry_number": 1, "searched": {"relaxations by the learned potential": 176, "constitutions ranked by DFT": 9, "forms that DFT began to relax": 9}, "other_forms": [{"form": "[VF₃(OH)(H₂O)]", "spin": "doublet", "shape": "trigonal bipyramidal", "donors": {"F": 3, "H₂O": 1, "OH": 1}, "free_energy_above_it_with_no_outer_waters_kJ_per_mol": {"ωB97M-V": 13.9, "PBE0-D3(BJ)": 8.3, "r²SCAN-D4": 16.1, "LC-ωPBE-D3(BJ)": 7.9}}], "B3LYP-D4_harmonic_wavenumbers_cm⁻¹": "57i 88 122 135 156 207 226 228 244 257 277 280 321 403 411 431 576 578 598 608 665 682 803 1573 1574 3732 3740 3751 3814 3826", "B3LYP-D4_atoms_Å": "V 0.000 0.000 0.000; F -1.004 -0.746 1.278; F -0.351 -1.205 -1.299; F 1.507 0.667 -0.692; O -1.185 1.168 -0.687; O 0.435 1.411 1.569; O 1.471 -1.443 0.826; H -1.249 2.003 -0.189; H 1.351 1.733 1.605; H 0.220 1.112 2.468; H 1.274 -1.779 1.716; H 2.388 -1.125 0.862", "its_clusters_with_outer_waters": [{"hydrogen_bonds_given_to_the_outer_waters": 5, "hydrogen_bonds_taken_from_them": 3, "ωB97M-V_charge_on_them_e": 0.27, "B3LYP-D4_bonds_to_the_centre_Å": {"F": [1.785, 1.817, 1.825], "OH": [1.81], "H₂O": [2.079, 2.184]}, "ωB97M-V_chemical_potential_less_that_with_no_outer_waters_kJ_per_mol": -2.2}], "the_first_cluster's_B3LYP-D4_atoms_Å": "V 0.000 0.000 0.000; F -0.891 -0.882 1.271; F -0.439 -1.159 -1.340; F 1.348 0.765 -0.949; O -1.305 1.160 -0.478; O 0.571 1.262 1.550; O 1.603 -1.353 0.605; H -1.135 2.107 -0.214; H 1.507 1.603 1.537; H 0.391 0.910 2.465; H 1.469 -1.689 1.536; H 2.505 -0.934 0.606; O -0.834 3.788 0.033; H -1.008 4.017 0.959; H 0.149 3.889 -0.074; O 1.189 -2.114 3.147; H 0.762 -1.308 3.525; H 2.003 -2.236 3.660; O -3.542 0.820 1.169; H -2.777 0.920 0.555; H -4.038 1.647 1.085; O 5.107 -0.337 -1.843; H 5.436 0.516 -2.165; H 4.250 -0.486 -2.322; O -2.737 0.228 3.732; H -3.026 0.483 2.820; H -3.187 0.849 4.325; O 2.712 6.609 0.133; H 3.677 6.704 0.121; H 2.450 6.924 1.013; O 4.079 -0.227 0.639; H 4.518 -0.254 -0.256; H 4.692 -0.661 1.252; O 3.071 2.169 1.373; H 3.493 2.494 2.182; H 3.553 1.339 1.120; O -0.046 0.232 3.938; H -1.042 0.244 3.918; H 0.215 0.711 4.738; O 1.844 4.007 -0.371; H 2.337 3.397 0.218; H 2.183 4.907 -0.166; O 2.100 -3.150 -1.471; H 1.890 -2.622 -0.666; H 2.906 -3.639 -1.246; O 2.645 -0.816 -2.896; H 2.465 -1.694 -2.483; H 2.145 -0.195 -2.333"}], "notes_on_the_results": {"doubts": ["[VF₃(OH)(H₂O)₂]: Other clusters with outer waters were dropped as DFT relaxed them (in 1 attempt, a hydroxide or hydronium ion split off), so any that lasted may be untypical."]}, "run_times": ["a search by a learned potential (OrbMol-v2, with a cheap continuum), with single points by B3LYP-D4 in C-PCM water in PySCF, 2 runs (3 to 11 atoms): 18 to 104 s each on 8 vCPUs (AMD EPYC).", "relaxation of the likeliest forms by B3LYP-D4 in C-PCM water, in PySCF, 2 runs (11 to 12 atoms): 190 to 434 s each on 8 vCPUs (AMD EPYC, Intel Xeon).", "a search by a learned potential (OrbMol-v2, with a cheap continuum), with single points and forces by B3LYP-D4 in C-PCM water in PySCF, 2 runs (12 to 14 atoms): 201 to 233 s each on 8 vCPUs (AMD EPYC).", "relaxation of the likeliest forms by B3LYP-D4 in C-PCM water, in PySCF (3 atoms): 17 s on 4 vCPUs (AMD EPYC).", "vibrations by B3LYP-D4 in C-PCM water, in PySCF, 5 runs (2 to 11 atoms): 5 to 262 s each on 4 vCPUs (AMD EPYC, Intel Xeon).", "def2-TZVPD single points in PySCF, in four functionals in SMD water, and in ωB97M-V also in C-PCM and a vacuum, 10 runs (2 to 12 atoms): 5 to 340 s each on 4 vCPUs (AMD EPYC).", "a search for forms with more bound waters by a learned potential (OrbMol-v2, with a cheap continuum), with single points by B3LYP-D4 in C-PCM water in PySCF (14 atoms): 33 s on 8 vCPUs (AMD EPYC).", "a search of outer waters by a learned potential (OrbMol-v2, with a cheap continuum), 2 runs (47 to 48 atoms): 546 to 1,021 s each on 32 vCPUs (AMD EPYC, Intel Xeon).", "relaxation with outer waters by B3LYP-D4 in C-PCM water, in PySCF, 3 runs (47 to 48 atoms): 736 to 1,478 s each on 16 vCPUs (AMD EPYC, Intel Xeon).", "a search of outer waters by a learned potential (OrbMol-v2, with a cheap continuum), with a closed-shell stand-in for the centre (47 atoms): 1,160 s on 32 vCPUs (AMD EPYC).", "vibrations with outer waters by B3LYP-D4 in C-PCM water, in PySCF, 4 runs (47 to 48 atoms): 1,254 to 2,296 s each on 32 vCPUs (AMD EPYC, Intel Xeon).", "def2-TZVPD single points in PySCF, in three functionals in SMD water, 2 runs (47 to 48 atoms): 1,042 to 1,198 s each on 16 vCPUs (AMD EPYC).", "vibrations by B3LYP-D4 in C-PCM water, in PySCF (12 atoms): 150 s on 16 vCPUs (Intel Xeon).", "relaxation by B3LYP-D4 in C-PCM water, in PySCF (2 atoms): 17 s on 4 vCPUs (AMD EPYC)."]}